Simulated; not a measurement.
{"formula": "CrFe6Ge", "space_group": "P4/mmm", "property": "surface energy and work function", "of": {"face": "(1 0 0)", "terminations": ["CrFe3, with Fe3Ge at 2.06 Å beneath it as cut", "Fe3Ge, with CrFe3 at 2.06 Å beneath it as cut"]}, "method": {"name": "r²SCAN on a slab", "program": "dft", "known_error": "In our r²SCAN tests on four faces of Fe and Ni, work functions were 0.25 to 1.0 eV too low, and Fe's mean surface energy matched measurement; other magnets' are untested."}, "notes": ["The slab was started in the crystal's magnetic order, and no other was tried at the face.", "The surface stress is rough: in our test on one face of a metal, it went from 0.8 to 1.9 N/m with the mesh and the thickness.", "The moments are sizes, for each element's outermost atoms, however deep those lie. Each is within a sphere whose radius is about 0.4 of its atom's shortest bond, so a change in that bond at the face changes the value by that alone.", "The slab's two sides differ, so its energy and stress are their means, and any pair of numbers is in the order of the terminations.", "The slab is bare and stoichiometric. A learned potential (PET-OMat) chose its cut and starting positions, from which r²SCAN relaxed it, with its middle held. A reconstruction may have been missed, and no other thickness was tried.", "The remaining notes are on the crystal's structure and ground state.", "r²SCAN puts the magnetic metals Cr, Fe and Co too low in energy beside many of their compounds, so one that has been made can seem unstable, most of all where that element is among its competing phases.", "r²SCAN can give a metal moments that are too large, or that the real one lacks, and can choose the wrong order."], "values": {"mean_surface_energy_J_per_m2": 1.91, "work_function_eV": [4.97, 4.64], "mean_tensile_surface_stress_averaged_over_directions_N_per_m": 1.4, "outer_atoms_move_out_from_slab_middle_A": [{"Cr": 0.04, "Fe": {"least": -0.13, "greatest": 0.05}}, {"Fe": -0.07, "Ge": 0.2}], "moment_within_spheres_of_topmost_atoms_μB": [{"Cr": 3.3, "Fe": 2.9}, {"Cr": 2.46, "Fe": 2.84}], "their_moment_within_spheres_in_the_crystal_μB": [{"Cr": 2.5, "Fe": 2.6}, {"Cr": 2.5, "Fe": 2.55}]}, "structure": {"cell": {"a": 4.116, "c": 5.65}, "sites": [["Cr", "1a", 0, 0, 0], ["Fe", "1b", 0, 0, 0.5], ["Fe", "1c", 0.5, 0.5, 0], ["Fe", "4i", 0, 0.5, 0.2493], ["Ge", "1d", 0.5, 0.5, 0.5]], "relaxed_in": "r²SCAN", "starting_structure": "a calculated one from the Open Quantum Materials Database", "slab": {"atoms": 24, "thickness_A": 12.3, "surface_cell": {"a": 4.12, "b": 5.65, "gamma": 90.0}}}, "ground_state": {"method": "r²SCAN", "program": "dft", "energy_above_hull_meV_per_atom": 116, "magnetic_order": "ferrimagnetic"}, "notes_on_the_results": {"notes": ["The cut breaks 34.4 Fe–Fe (2.49 to 2.91 Å), 17.2 Cr–Fe (2.49 to 2.91 Å) and 17.2 Fe–Ge (2.50 to 2.91 Å) bonds per nm², for the two new faces together."]}, "run_times": {"this_property": ["The learned potential PET-OMat, first guess at the structure, which DFT may not use (8 atoms): 8 s on 4 vCPUs (Intel Xeon).", "The learned potential PET-OMat, screening and relaxations of candidate slabs, 3 runs (at most 96 atoms): from 21 s (1 face) to 2.5 min (13 faces) on 16 vCPUs, summing to 3.7 min.", "r²SCAN relaxation in a fixed cell, 5 runs (spin-polarised, cell with vacuum): from 84 s (16 atoms, 81 k-points, 10 steps) to 4.4 min (32 atoms, 54 k-points, 5 steps) on 16 vCPUs, summing to 14 min.", "r²SCAN single point, 9 runs (spin-polarised): from 21 s (8 atoms, 2,240 k-points) to 4.4 min (32 atoms, 112 k-points, cell with vacuum) on 16 vCPUs, summing to 16 min.", "Together these used 9.0 vCPU-hours.", "These runs were for 5 cuts of its faces together."]}}